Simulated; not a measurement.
{"formula": "CuSe2", "space_group": "Pa-3", "property": "optical response and colour of a metal", "method": {"name": "r²SCAN", "program": "dft", "known_error": "In our tests on 21 metals, its reflectance near 633 nm missed the measured one by 4 percentage points in the median, but by 19 to 28 in copper, TiN and AuAl₂, and in an earlier test by 38 in VN."}, "notes": ["The spectrum is that of independent particles, without local fields or spin–orbit coupling. The free electrons' damping isn't calculated, but taken as 0.1 eV. The transitions between bands are smeared by 0.1 eV, and their lifetimes, which would smooth peaks and dips, are left out.", "A reflectance is a flat surface's at normal incidence, and the colour is that of its mirror reflection in daylight. They and ε are means over polarisations. The film is free-standing and has that mean ε, and the sunlight is AM1.5G. The sphere is far smaller than the wavelength, and a value for a range is a mean over photon energy. The dip is the lowest clear local minimum from 390 to 750 nm, and its place is only rough.", "r²SCAN puts the filled d bands of Cu too high, so any transitions from them begin too low, in a true metal by some tenths of an eV.", "The lowest plasmon is taken as the first energy at which ε₁ rises through zero with an ε₂ under 2, or under 5 if that zero is sharp. The strongest peak of energy loss can lie far higher. Over 8 eV ε₁ often grazes zero, so the plasmon can be many eV wide, and another zero could have counted. Its energy hasn't been tested against measurement.", "The remaining notes are on the crystal's structure and ground state.", "The measured crystal that matches it was made under high pressure, and may be only metastable at normal pressure.", "A real form can lie above another if it is made at high pressure or temperature. DFT can also misrank two forms, as r²SCAN puts rutile above anatase, and hcp Co above bcc."], "caution": "The crystal's structure or ground state is in some doubt; see the notes after the results.", "structure": {"cell": {"a": 6.132}, "sites": [["Cu", "4a", 0, 0, 0], ["Se", "8c", 0.3901, 0.3901, 0.3901]], "relaxed_in": "r²SCAN", "starting_structure": "a measured one from the Crystallography Open Database"}, "values": {"unscreened_plasma_energy_of_free_electrons_eV": 3.8, "lowest_plasmon_eV": 20.3, "interband_onset_eV": null, "reflectance_percent": {"450 nm": 41, "550 nm": 34, "633 nm": 24, "650 nm": 22}, "permittivity_at_633_nm": {"ε1": 7.0, "ε2": 3.9}, "dip_in_reflectance": {"wavelength_nm": 700, "reflectance_percent": 16}, "interband_ε2": {"0.5 eV": 37, "0.75 eV": 21, "1 eV": 11, "1.25 eV": 6.9, "1.5 eV": 4.5, "2 eV": 4.3, "3 eV": 8.7, "5 eV": 8.6}, "colour_CIELAB": {"L*": 64, "a*": -7, "b*": -9, "C*": 12}, "sunlight_absorbed_by_an_opaque_piece_percent": 56, "daylight_through_a_10_nm_film_percent": 45, "absorption_of_a_small_sphere_in_water_um2_per_um3": {"400 to 700 nm": 14, "700 to 1350 nm": 17}, "mean_interband_ε2_from_800_to_2500_nm": 14}, "measured": ["Measured on CuSe2 (phase not stated): plasma energy 5.4 eV (approximate, free-carrier part with interband transitions removed, reflectivity Drude-oscillator fit)."], "ground_state": {"method": "r²SCAN", "program": "dft", "energy_above_hull_meV_per_atom": 9, "magnetic_order": "none"}, "notes_on_the_results": {"notes": ["The mean ε₁ first rises through zero at 1.61 eV, but with an ε₂ of 3.9 that is too damped to count as a plasmon. With such a loss a zero counts only if its width is under a fifth of its energy, and this one's width is 0.43 eV. The lowest zero that is sharp, or has little loss, is the plasmon at 20.30 eV.", "Up to 8 eV, the mean ε₂ of the transitions between bands has local peaks of 13 at 2.6 eV, 8.6 at 5.1 eV and 11 at 6.2 eV. It is already over 1 at 0.3 eV, the lowest energy that is looked at, so no onset is given. A clear window, in which it stays under 1 just above the plasmon, is looked for only where the plasmon lies under 5 eV.", "Between 0.5 and 5 eV, a small sphere of it in water absorbs with its most prominent peak at 3.63 eV, where its cross-section for each volume is 49 μm² per μm³ and ε is 0.30 + 4.8i. The sphere's plasmon needs ε₁ near −3.5 and a small ε₂.", "The remaining notes are on the crystal's structure and ground state.", "Another structure of this formula, a measured one (COD 4105298) in space group Pnnm, lies 6 meV per atom below the crystal."]}, "run_times": {"this_property": ["r²SCAN single point with independent-particle optics (12 atoms, 250 k-points, 67 empty bands): 17 min on 4 vCPUs (AMD EPYC)."]}}